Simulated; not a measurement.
{"formula": "C4H12Cl9NW3", "space_group": "P-3m1", "property": "refractive index and optical absorption", "method": {"name": "r²SCAN+rVV10 by independent particles, moved to HSE06's gap, without excitons, local fields, phonons or spin–orbit coupling", "program": "dft", "known_error": "We have no test on magnets, and in our tests on 54 other crystals with direct gaps over 1.2 eV, it missed the refractive index measured below the gap by 3% on average."}, "notes": ["Spin–orbit coupling, which is left out, may change the gap and this spectrum.", "The onsets share the error of HSE06's gap. In our one test on a magnet of a 4d or 5d metal HSE06's gap was about 2 eV wider than the measured one, and in 44 magnetic insulators of 3d metals it missed by 0.7 eV on average.", "The remaining notes are on the crystal's structure and ground state.", "Without a U, the gap in r²SCAN+rVV10 of a compound with moments on an open d shell can be several times too narrow.", "The magnetic orders were compared without spin–orbit coupling, which is strong on W, and can change which is lowest.", "r²SCAN+rVV10 can choose the wrong magnetic order, or give one to a crystal that really has none."], "caution": "Some of these results are doubtful; see the notes after them.", "structure": {"cell": {"a": 10.676, "c": 8.427}, "sites": [["N", "2d", "1/3", "2/3", 0.286], ["H", "6i", 0.2776, 0.7224, 0.0672], ["H", "6i", 0.4087, 0.5913, 0.4743], ["H", "12j", 0.1267, 0.4798, 0.3013], ["W", "6i", 0.0916, 0.9084, 0.863], ["C", "2d", "1/3", "2/3", 0.1085], ["C", "6i", 0.4096, 0.5904, 0.3452], ["Cl", "6g", 0.3194, 0, 0], ["Cl", "6i", 0.1041, 0.8959, 0.321], ["Cl", "6i", 0.1992, 0.8008, 0.6958]], "relaxed_in": "r²SCAN+rVV10", "starting_structure": "a calculated one from the Materials Project"}, "values": {"refractive_index_at_long_wavelengths": 2.09, "electronic_permittivity": 4.37, "refractive_index_at_589_nm": 2.26, "refractive_index_at_589_nm_by_polarisation": {"across c": 2.26, "along c": 2.24}, "birefringence_at_long_wavelengths": 0.023, "birefringence_at_589_nm": 0.019, "abbe_number": null, "onset_of_direct_absorption_at_1_per_μm_eV": 1.55, "onset_above_band_gap_eV": 0.02, "onset_of_direct_absorption_at_10_per_μm_eV": 2.57, "direct_absorption_at_589_nm_per_μm": 0.38, "efficiency_of_an_ideal_solar_cell_0.5_μm_thick_by_direct_absorption_percent": 21.1}, "ground_state": {"method": "r²SCAN+rVV10", "program": "dft", "energy_above_hull_meV_per_atom": 74, "magnetic_order": "antiferromagnetic"}, "notes_on_the_results": {"notes": ["Every transition is moved up by 0.83 eV, which makes the least direct gap 1.54 eV, as in HSE06. That is also its band gap, to within 0.02 eV.", "The transition across r²SCAN+rVV10's least direct gap, at M, is forbidden or nearly so: its Kane energy 2|p|²/m is under 0.01 eV. The first transition at that point whose mean Kane energy is 1 eV or more lies 1.95 eV higher.", "Some polarisation reaches 1 per μm at 1.54 eV, and each has done so by 1.87 eV. But they don't all reach it at once until 2.52 eV. By axis, it is first reached at 1.54 eV across c and 1.87 eV along c.", "Up to 9 eV, the mean ε₂, smoothed by 0.1 eV, has 6 peaks, of which the lowest in energy and the most prominent are 1.4 at 2.6 eV, 4.4 at 3.5 eV, 4.5 at 6.4 eV and 3.9 at 7.1 eV.", "Light of 589 nm lies above the direct gap, so the index there is the real part of a complex one, which we haven't tested and which can change fast with the wavelength. The mean index rises by 0.3802 from 656 to 486 nm, for an Abbe number of 3.3, which doesn't count, since the crystal absorbs at or near those wavelengths.", "Sunlight (AM1.5G) offers 27.9 mA/cm² above the band gap of 1.53 eV, of which a film 500 nm thick on a mirror, with no reflection at its front, absorbs 18.7. With only the radiative loss of a perfect absorber with that gap, a film's efficiency would be 21.1%. That is as uncertain as the absorption near the edge.", "The shift exceeds the gap that it corrects, so the strength of the absorption near the edge is uncertain. Where that absorption is strong, the index is uncertain too, even at long wavelengths. In a magnet one shift for all transitions is crude, and those within an ion's own shell, which colour many such crystals, are missing. If p, d or f levels of W form a band edge, spin–orbit coupling mixes them, which can brighten a weak or forbidden transition, though not one that parity forbids, and can shrink the spread between polarisations."]}, "run_times": {"this_property": ["HSE06 single point with band energies (58 atoms, 9 k-points, bands at 4 k-points, spin-polarised): 2.0 min on 32 vCPUs (Intel Xeon).", "r²SCAN+rVV10 single point with independent-particle optics (58 atoms, 60 k-points, 344 bands, k·p interpolation between the k-points, spin-polarised): 3.6 min on 16 vCPUs (Intel Xeon).", "r²SCAN+rVV10 single point with independent-particle optics (58 atoms, 60 k-points, 1 k-point for the optics, 104 empty bands, spin-polarised): 3.1 min on 16 vCPUs (Intel Xeon).", "Together these used 2.9 vCPU-hours."]}}